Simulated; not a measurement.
{"formula": "Sr3FeNb2O9", "space_group": "P-1", "property": "band gap and magnetic moments under pressure", "method": {"name": "r²SCAN+U (U = 2.5 eV on Fe), from cells of slightly less and more volume with the shape and atoms relaxed, at 0 K", "program": "dft", "known_error": "In our tests of r²SCAN on nine mostly stiff crystals without moments, the gap's dE/d ln V was on average 1.0 eV from the measured one and its dE/dP 7 meV per GPa, though a soft crystal's error per GPa can be many times that, and those tests say nothing of a magnet's slopes."}, "notes": ["The remaining notes are on the crystal's structure and ground state.", "In our tests on oxides, the gap in r²SCAN with a U missed measured ones by 0.5 eV on average, and was about as often too wide as too narrow.", "r²SCAN+U can choose the wrong magnetic order, or give one to a crystal that really has none.", "With a U, an order of the d orbitals can distort a crystal far more than it really does."], "caution": "Some of these results are doubtful; see the notes after them.", "values": {"gap_slope_with_pressure_meV_per_GPa": -32.3, "gap_slope_with_log_volume_eV": 4.74, "least_direct_gap_slope_with_log_volume_eV": null, "log_moment_slope_with_log_volume": -0.09, "hydrostatic_bulk_modulus_GPa": 147}, "structure": {"cell": {"a": 5.655, "b": 5.675, "c": 7.008, "alpha": 89.04, "beta": 88.92, "gamma": 60.55}, "sites": [["Sr", "1a", 0, 0, 0], ["Sr", "2i", 0.3359, 0.3336, 0.6669], ["Fe", "1b", 0, 0, 0.5], ["Nb", "2i", 0.3285, 0.3305, 0.1782], ["O", "1c", 0, 0.5, 0], ["O", "1d", 0.5, 0, 0], ["O", "1e", 0.5, 0.5, 0], ["O", "2i", 0.1341, 0.1788, 0.3111], ["O", "2i", 0.1776, 0.6488, 0.3297], ["O", "2i", 0.3586, 0.8542, 0.6651]], "relaxed_in": "r²SCAN+U (U = 2.5 eV on Fe)", "starting_structure": "a calculated one from the Alexandria database"}, "ground_state": {"method": "r²SCAN+U", "program": "dft", "energy_above_hull_meV_per_atom": 6, "band_gap_eV": 1.25, "magnetic_order": "antiferromagnetic"}, "notes_on_the_results": {"notes": ["With 2% less and more volume (steps of 0.02 in ln V), and the shape and atoms relaxed, in the same magnetic order, the pressure changes by +3.10 and −2.78 GPa, which is a bulk modulus of 147 GPa. Each 1% of volume changes a by 0.38%, b by 0.27% and c by 0.33%, and the angles too.", "The r²SCAN+U gap changes by −93 meV when squeezed and by +97 meV when stretched, so dE/d ln V is 4.74 eV and dE/dP is −32.3 meV per GPa.", "The least direct gap changes by −86 meV when squeezed and by +102 meV when stretched. Those make no single slope. The squeezed side alone gives a dE/d ln V of 4.28 eV and the stretched side 5.10, and neither counts as a result.", "The integral of the spin density's size, which is 0.27 μB per atom, changes by +0.19% when squeezed and by −0.19% when stretched, so d ln m/d ln V is −0.09.", "Its elastic constants didn't settle whether the structure is mechanically stable, and these results are for it with its symmetry kept.", "The remaining notes are on the crystal's structure and ground state.", "The crystal's relaxation began in space group P-3m1 with 15 atoms in the primitive cell, and didn't keep that symmetry.", "The lowest calculated mixture of competing phases rests on the fitted energy of Fe, with which that metal's compounds are usually off by 0.1 eV for each of its atoms, and seldom by over 0.3. Alloys and other metal-rich compounds of Fe are left out in r²SCAN+U, and one of them might lower the mixture."]}, "run_times": {"this_property": ["r²SCAN+U relaxation in a fixed cell, 11 runs (30 atoms, 96 k-points, spin-polarised): from 67 s (1 step) to 6.1 min (12 steps) on 16 vCPUs (AMD EPYC), summing to 43 min.", "r²SCAN+U single point with band energies, 3 runs (30 atoms, 96 k-points, spin-polarised): from 50 s (bands at 46 k-points) to 75 s (bands at 41 k-points) on 16 vCPUs (AMD EPYC), summing to 3.0 min.", "Together these used 12 vCPU-hours."]}}